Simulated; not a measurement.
{"formula": "Hf2MoSb", "space_group": "P4/mmm", "property": "electric field gradients and quadrupole couplings", "method": {"name": "r²SCAN", "program": "dft", "known_error": "In our tests on 74 crystals, none a known magnet or with a U, 83 quadrupole couplings lay typically 10% from the measured ones, but small ones can be far off, and in four salts with nearly degenerate d orbitals Fe's Mössbauer splittings were mostly 1.6 to 3 times too large."}, "notes": ["The gradients are for atoms at rest. Vzz is the tensor's principal value of largest size. A coupling is the size of eQVzz/h, for the isotope's tabulated quadrupole moment Q (Stone, IAEA, INDC(NDS)-0833, 2021).", "Spin–orbit coupling is left out, which can move the gradients at and beside Hf and Sb. In our tests it moved some heavy elements' by next to nothing, and Bi's in Bi₂Se₃ by over half.", "The gradients are those of the magnetic state, whose order, uneven filling of the orbitals or slight distortion can give a site a gradient or an asymmetry that the structure's symmetry forbids. Where it makes a site's atoms differ, the largest is given. An NQR line leaves out the hyperfine field of that order, which would split it."], "caution": "Some of these results are doubtful; see the notes after them.", "values": {"sites": {"Hf": {"Vzz_1e21_V_per_m2": -9.7, "asymmetry": 0.0, "isotope": "177Hf", "quadrupole_coupling_size_MHz": 790, "highest_NQR_line_MHz": 169}, "Mo": {"Vzz_1e21_V_per_m2": 12.3, "asymmetry": 0.0, "isotope": "95Mo", "quadrupole_coupling_size_MHz": 6.56, "highest_NQR_line_MHz": 1.97}, "Sb": {"Vzz_1e21_V_per_m2": 11.6, "asymmetry": 0.0, "Vzz_axis": "along c (towards a neighbouring Mo)", "isotope": "121Sb", "quadrupole_coupling_size_MHz": 152, "highest_NQR_line_MHz": 45.7}}}, "structure": {"cell": {"a": 3.598, "c": 6.122}, "sites": [["Hf", "2g", 0, 0, 0.2399], ["Mo", "1c", 0.5, 0.5, 0], ["Sb", "1d", 0.5, 0.5, 0.5]], "relaxed_in": "r²SCAN", "starting_structure": "a calculated one from the Alexandria database"}, "ground_state": {"method": "r²SCAN", "program": "dft", "energy_above_hull_meV_per_atom": 80, "magnetic_order": "ferromagnetic", "kind_of_order_is_decided_in_this_method": false}, "notes_on_the_results": {"notes": ["By Löwdin's projections, Sb's p orbital along the axis of Vzz holds 1.17 electrons, and the two across it 1.24 each on average. These counts move charge from anions to cations, so they compare only between sites with like neighbours, and to about 0.03 electron. In our tests an imbalance of under 0.2 electron followed the gradient poorly.", "At Hf and Mo, a coarser mesh of k-points may change the gradient by up to a quarter, or by 0.04 × 10²¹ V/m² where it is small.", "The remaining notes are on the crystal's structure and ground state.", "The magnetic order is undecided, since the lowest states are too close to rank with confidence. DFT often gives a metal weak moments that the real one lacks, so this one's may not be real."]}, "run_times": {"this_property": ["r²SCAN single point with electric field gradients, 2 runs (4 atoms, spin-polarised): 54 s (5,054 k-points) and 1.9 min (12,584 k-points) on 16 vCPUs (Intel Xeon).", "r²SCAN single point (4 atoms, 2,700 k-points, spin-polarised): 3.0 min on 4 vCPUs (Intel Xeon).", "Together these used 56 vCPU-minutes."]}}